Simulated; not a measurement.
{"formula": "BaSn2O3", "space_group": "C2/c", "property": "point defect", "of": {"defect": "La on Ba's site"}, "method": {"name": "r²SCAN supercell at one k-point, searched from several starting structures in PBEsol, relaxed in VASP, given its energies by single points in our DFT code, corrected for its size, and set against HSE06's band edges", "program": "VASP 6.6.1 for the supercells' structures, with our DFT code for their energies, our DFT code for the band edges and the permittivity, and pydefect 0.10.1 for the correction", "known_error": "Twenty donors' levels were 0.15 eV from measured ones on average, but the seven deeper than 0.1 eV were 0.4 off and the worst 1.4; formation energies were 0.5 eV off for Schottky and Frenkel pairs, nearly all in halides, and a like calculation of neutral oxygen vacancies was 0.8 eV off. All those tests but the oxygen vacancies' had VASP's energies for the supercells, and not our DFT code's. The cells weren't relaxed again in our DFT code, which would usually change the energies only slightly."}, "notes": ["Charges from +1 to −1 were calculated, in a supercell of 48 atoms whose images lie 10.2 Å apart. There, at one mean-value k-point, away from Γ, VASP relaxed eleven defect structures with PBEsol, and then, with r²SCAN, the best at each charge that the defect held. A relaxation stops, often at its first step in the second functional, once it is predicted to gain under 4 meV more in the first or 8 meV in the second, and that gain is counted. One that runs out of steps may have up to 50 meV left. The size correction (after Kumagai and Oba) uses a static permittivity of 11 to 32 by axis.", "The remaining notes are on the crystal's structure and ground state.", "The gap in r²SCAN is typically 20 to 30% too narrow, by our tests."], "caution": "Some of these results are doubtful; see the notes after them.", "structure": {"cell": {"a": 5.69, "b": 10.822, "c": 8.15, "beta": 90.79}, "sites": [["Ba", "4e", 0, 0.0126, 0.25], ["Sn", "8f", 0.0063, 0.3238, 0.5065], ["O", "4e", 0, 0.6283, 0.25], ["O", "8f", 0.1341, 0.1419, 0.5191]], "relaxed_in": "r²SCAN", "starting_structure": "a calculated one from the Open Quantum Materials Database"}, "values": {"host_band_gap_eV": 1.73, "stable_charges": [1, 0], "further_charges_may_be_stable": true, "transition_levels": [{"charges": "+1/0", "above_valence_band_eV": 1.61, "below_conduction_band_eV": 0.11, "kind": "probably a shallow donor"}], "formation_energy_with_fermi_level_at_valence_band_top_eV": {"+1": -0.27, "0": 1.35}, "formation_energy_with_fermi_level_in_mid_gap_eV": 0.6, "growth_for_these_energies": {"favours_the_defect": "most", "chemical_potentials_from_elements_at_0_K_eV": {"La": -4.51, "Ba": -2.92}, "in_equilibrium_with": ["the phases into which the crystal would decompose, in its place", "elemental Sn", "solid BaSnO₃ from the Materials Project", "solid La₂O₃ from the Materials Project", "solid La₂Sn₂O₇ from the Materials Project"]}, "unpaired_electrons": {"+1": 0, "0": 1}}, "ground_state": {"method": "r²SCAN", "program": "our DFT code", "energy_above_hull_meV_per_atom": 83, "magnetic_order": "none"}, "notes_on_the_results": {"notes": ["Aligned by the mean electrostatic potential, HSE06's valence-band top lies 0.21 eV below r²SCAN's, and its conduction-band bottom 0.16 eV above r²SCAN's, whose gap is 1.36 eV with the supercell's settings. These values leave out spin–orbit coupling, which hardly changes the ground state's gap. Unless it is said below, a deep level stays put while those edges move, so its depth changes by that edge's shift.", "The formation energies and levels are from single points in our DFT code with r²SCAN, at the same k-point, on the structures that VASP relaxed: the perfect cell's and the defect's at charges of +1, 0 and −1. The elements' energies are our DFT code's too, as the chemical potentials are. The structures, the spins and the orbitals that decide which states count are VASP's. So are r²SCAN's own gap and band edges above.", "At a charge of 0 the electron has a wide orbital made of the band's own states, so that electron's energy is counted from the conduction-band bottom, and moves with it from r²SCAN to HSE06.", "At a charge of +1, it has 6 O at 2.45 to 2.59 Å, where Ba had 6 O at 2.64 to 3.11 Å. At a charge of 0, with one unpaired electron and 71% of the atoms' spin on eight Sn, it has 6 O at 2.45 to 2.58 Å, where Ba had 6 O at 2.64 to 3.11 Å.", "These energies put the crystal 83 meV per atom above its competing phases of other formulas, so it is taken as level with them, which narrows the chemical potentials' range or fixes them.", "Where La has a partly filled d or f shell, its levels are less sure, since r²SCAN misplaces such a shell. At a charge of −1 the extra electrons spread widely from each of the search's usual starting structures that settled in PBEsol, whose conduction band lies too low. So four distorted starting structures were relaxed again at a k-point where that band lies 0.65 eV higher. None gave a settled structure with those electrons localised in the gap. A DX centre isn't ruled out.", "With the Fermi level at the valence-band top, the formation energy is 3.16 eV at a charge of −1. By these runs that charge is never stable, and in a larger cell the defect may not keep it.", "O₂ is taken as no richer than at 1000 K and 1 bar, and all else is at 0 K. With the Fermi level less than 0.27 eV above the valence-band top its energy is below zero, so it would form until it had pushed the Fermi level back. No growth is in equilibrium with so unstable a crystal. Its own atoms' chemical potentials are on average 0.08 eV higher than those that are used, and one element's may be many times that, which would shift the formation energies, but not the levels.", "The level (+1/0) is probably shallow, since nearly all of its depth is the correction for the cell's size. Only the nearest neighbours are listed, so longer bonds may be left out.", "The remaining notes are on the crystal's structure and ground state.", "The crystal's relaxation began in space group P-1 with 12 atoms in the primitive cell, and ended within 0.03 Å of the higher symmetry of space group C2/c."]}, "run_times": {"this_property": ["Our DFT code, r²SCAN single point (12 atoms, 48 k-points): 12 s on 4 vCPUs (AMD EPYC).", "Our DFT code, r²SCAN single point (12 atoms, 168 k-points): 12 s on 16 vCPUs (AMD EPYC).", "Our DFT code, HSE06 single point with band energies (12 atoms, 75 k-points, bands at 6 k-points): 6.8 min on 16 vCPUs (AMD EPYC).", "Our DFT code, r²SCAN single point with band energies (12 atoms, 80 k-points, bands at 4 k-points): 19 s on 4 vCPUs (AMD EPYC).", "Our DFT code, r²SCAN DFPT Γ-point phonons, permittivity and Born charges with their ground state (12 atoms, 75 k-points, further k-points of its own for the field's response): 69 s on 16 vCPUs (AMD EPYC).", "Our DFT code, r²SCAN DFPT Γ-point phonons with their ground state (12 atoms, 252 k-points): 1.8 min on 16 vCPUs (AMD EPYC).", "pydefect, finite-size charge corrections, 10 runs: 2 to 3 s each on 4 vCPUs (AMD EPYC), summing to 21 s.", "Our DFT code, r²SCAN single point, 4 runs (48 atoms, 1 k-point): from 12 s to 49 s (both of those: charged cell) on 4 vCPUs (Intel Xeon), summing to 2.1 min.", "Its runs, timed or not, include those on the perfect crystal, and any on an element, but not those behind its hull of competing phases."]}}